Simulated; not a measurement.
{"formula": "HoAuPb", "space_group": "F-43m", "property": "Mössbauer parameters", "of": {"nucleus": "197Au"}, "method": {"name": "r²SCAN", "program": "our DFT code", "known_error": "In our tests on ten salts, and no alloy, its splittings missed the measured ones by 0.4 mm/s on average, and by as much where they were small."}, "notes": ["The parameters are for atoms at rest. They are calculated with harder PAW data than usual. Velocities are for the γ ray of 77.3 keV.", "The line was fitted to shifts from −1.47 to +2.45 mm/s, so one outside that range may be further off.", "The values leave out spin–orbit coupling.", "The remaining notes are on the crystal's structure and ground state.", "Ho is calculated as trivalent, with its 4f electrons held in the core, so their moment and levels are left out. Its PAW file is pslibrary's, regenerated with an added f projector that was set by agreement with VASP.", "The ground state's values with spin–orbit coupling are our DFT code's without it, plus the changes that VASP finds in r²SCAN, since our DFT code can't add it with our PAW files that hold 4f electrons in the core."], "caution": "The crystal's structure or ground state is in some doubt; see the notes after the results.", "structure": {"cell": {"a": 6.756}, "sites": [["Ho", "4a", 0, 0, 0], ["Au", "4c", 0.25, 0.25, 0.25], ["Pb", "4b", 0.5, 0.5, 0.5]], "relaxed_in": "r²SCAN", "starting_structure": "a measured one from the Crystallography Open Database"}, "values": {"sites": {"Au": {"isomer_shift_mm_per_s": null, "quadrupole_splitting_mm_per_s": 0}}}, "ground_state": {"method": "r²SCAN", "program": "our DFT code", "energy_above_hull_meV_per_atom": 0, "magnetic_order_without_4f_moments": "none"}, "notes_on_the_results": {"notes": ["At Au the isomer shift comes out as +4.86 mm/s.", "By Löwdin's projections, Au's d orbitals hold 9.54 electrons. These counts move charge from anions to cations, so they compare only between sites with like neighbours, and to about 0.03 electron.", "The isomer shift is against a source in Pt, from the density at the nucleus by a straight line that is fitted to the measured shifts of 12 sites. It misses those by nearly a fifth of their range, so the shift isn't given as a value. Any hyperfine field from the 4f moments of Ho is left out.", "The remaining notes are on the crystal's structure and ground state.", "The ground state's bands, in r²SCAN, touch or overlap only slightly, and that functional can close a real gap."]}, "run_times": {"this_property": ["Our DFT code, r²SCAN single point with electric field gradients, 2 runs (3 atoms, 800 eV cutoff): 26 s (17×17×17 k-mesh) and 51 s (24×24×24 k-mesh) on 4 vCPUs (AMD EPYC).", "Our DFT code, r²SCAN single point (3 atoms, 14×14×14 k-mesh): 12 s on 4 vCPUs (AMD EPYC).", "Together these used 5.9 vCPU-minutes."]}}